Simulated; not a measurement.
{"series": "dissociative adsorption, as the site changes (reaction: H₂O(g) → OH* + H*; crystal: AlN; face: (10-10); cover of the other sites: none)", "what_changes": "the site", "about": "These values are gathered from the members' own records, and the series may have further members that aren't given here. A pair of members is compared in the methods that have both. The methods disagree on it if two put it in opposite orders, each by more than any stated margin, and it's otherwise too close to tell if one is within that margin. Signs are counted likewise. A percentage is null where the mean size is within the margin. Agreement between methods doesn't show that they're right.", "quantities": [{"quantity": "the reaction energy, in eV", "methods_and_checks": ["Plane-wave PAW DFT on slabs in the DFT code, with no zero-point terms. A learned potential proposed the structures, r²SCAN+rVV10 converged them, and any other method is a single point on those. This sort of step missed our check against measurements. Against 3 measured activation energies of hydrides' and HCl's sticking on Si(001) and Ge(001), with zero-point terms added and the lowest of our mechanisms for each, r²SCAN+rVV10 was off by 0.33 eV on average (98% of their mean size), and too low in each. On the same structures the error was 0.26 eV (77%) in HSE06-D3(BJ), 0.21 eV (62%) in rev-vdW-DF2, 0.19 eV (57%) in RPBE. An apparent activation energy of sticking is only a rough measure of the saddle's energy from the gas. RPBE has no dispersion term, so can put a state that dispersion binds, as it does a large adsorbed molecule, far too high. The methods' agreement is therefore also counted without it."], "members": [{"member": "at two bonded surface atoms (bare Al and bare N)", "note": "Its own record lists a doubt.", "r²SCAN+rVV10": -3.19, "HSE06-D3(BJ)": -3.14, "rev-vdW-DF2": -2.95, "RPBE": -2.59, "ωB97M-V": -3.16}, {"member": "at two top atoms that face each other across a trough (bare Al and bare N)", "r²SCAN+rVV10": -2.86, "HSE06-D3(BJ)": -2.79, "rev-vdW-DF2": -2.66, "RPBE": -2.28, "ωB97M-V": -2.82}], "agreement": {"margin": 0.03, "all methods but RPBE": {"on_each_member's_sign": {"agree": 2, "disagree": 0}, "on_each_pair's_order": {"agree": 1, "disagree": 0}}, "all methods": {"on_each_member's_sign": {"agree": 2, "disagree": 0}, "on_each_pair's_order": {"agree": 1, "disagree": 0}}, "HSE06-D3(BJ) against r²SCAN+rVV10": {"on_each_member's_sign": {"agree": 2, "disagree": 0}, "on_each_pair's_order": {"agree": 1, "disagree": 0}, "mean_difference": 0.06, "mean_absolute_difference_as_percent_of_the_mean_size": 2.0, "mean_absolute_difference_in_changes_between_members_as_percent_of_their_mean_size": 6.1}, "rev-vdW-DF2 against r²SCAN+rVV10": {"on_each_member's_sign": {"agree": 2, "disagree": 0}, "on_each_pair's_order": {"agree": 1, "disagree": 0}, "mean_difference": 0.22, "mean_absolute_difference_as_percent_of_the_mean_size": 7.3, "mean_absolute_difference_in_changes_between_members_as_percent_of_their_mean_size": 12.1}, "ωB97M-V against r²SCAN+rVV10": {"on_each_member's_sign": {"agree": 2, "disagree": 0}, "on_each_pair's_order": {"agree": 1, "disagree": 0}, "mean_difference": 0.035, "mean_absolute_difference_as_percent_of_the_mean_size": 1.2, "mean_absolute_difference_in_changes_between_members_as_percent_of_their_mean_size": 3.0}, "RPBE against r²SCAN+rVV10": {"on_each_member's_sign": {"agree": 2, "disagree": 0}, "on_each_pair's_order": {"agree": 1, "disagree": 0}, "mean_difference": 0.59, "mean_absolute_difference_as_percent_of_the_mean_size": 19.5, "mean_absolute_difference_in_changes_between_members_as_percent_of_their_mean_size": 6.1}}}]}